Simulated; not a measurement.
{"subject": "Diffusion of As in place of Si, with one Si vacancy, at charge 0, along the Σ9 (114)[1-10] symmetric tilt boundary of Si (diamond)", "series": ["Vacancies, alone or with a guest, diffusing along the Σ9 (114)[1-10] symmetric tilt boundary of Si (diamond), in which the moving element or its charge changes", "Diffusion of As in place of Si, with one Si vacancy, at charge 0, along grain boundaries of Si (diamond), in which the boundary changes"], "method": "Plane-wave PAW r²SCAN, at a cutoff of 390 eV, with no spin–orbit coupling, zero-point energy, tunnelling or entropy. The periodic cell has 384 sites and one defect, 15.4 Å from its images. Its size is fixed, as are the atoms at its second boundary, 15.8 Å away. The perfect crystal's cell has 216 sites, and meshes that are about as dense. A learned potential proposed the defect's forms and the hops between them, some of several atoms at once, within about 4.5 Å of the boundary. An optimiser of ours then relaxed on r²SCAN's forces the forms that might be lowest, and the forms and saddles of the lowest routes, aiming at 0.03 eV/Å, on 2 k-points and with a Gaussian smearing of 0.01 eV. It passed by those of the host's hops that the potential, corrected by the case's DFT results, put about 0.3 eV or more under their route's top. For some lesser hop it found only a path that stays under the route's top, and no saddle. Hops in which atoms pass from site to site in a ring round the cell were left out. Each relaxed hop was traced from end to end, in steps that move no atom by more than about 0.7 Å, so a short one may have no points but its ends and its top. No frequencies were calculated. Each energy is a single point on 2 k-points, with a search for lower electronic states, extrapolated from a smearing of 0.01 eV. In the hybrids that search is the program's lighter one. The other methods are such single points on r²SCAN's deciding structures, on 2 k-points, scaled to their own volume of Si: HSE06 (300 eV, lengths × 0.999), DD-PBE0 (300 eV, lengths × 1.0024) and PBEsol (300 eV, lengths × 0.9978). Lengths, charges and moments are r²SCAN's. DD-PBE0 is a dielectric-dependent hybrid, whose share of exact exchange, 0.085, is one over r²SCAN's electronic permittivity of the host. Levels are means over the k-points, counted from the perfect crystal's valence edge. One with little share near the defect is the host's. A route is a chain of hops that carries As on without end, at least partly along the named direction, and its migration barrier is its highest point over that defect's lowest form. A guest and its vacancy or extra atom travel together, within about half the cell's width, so routes on which they part are left out. Each migration barrier counts from the lowest state in its own cell, so where the boundary binds the mover it can have a higher one than the crystal and still carry more.", "known_errors": "In random cases with a gap, a second search, twice as hard and on another potential, changed the easiest direction's value by 0.14 eV on average (10% of the mean value), and by over 0.1 eV in 2 of 12, and the other direction's by 0.05 eV on average (3% of the mean value), and by over 0.1 eV in 1 of 10. In tests, mostly of metals' grain boundaries, a new search in a cell of about twice the area changed the easiest direction's value by 0.15 eV on average (8% of the mean value), and by over 0.1 eV in 7 of 12, and the other direction's by 0.13 eV on average (6% of the mean value), and by over 0.1 eV in 3 of 11. One ordered boundary or interface at 0 K isn't a real one, which is more disordered and has many routes.", "lab_check": "Too few measurements could be compared to pass or fail our migration barriers in semiconductors. The mean error of r²SCAN was 1.39 eV for 5 activation energies of guests in polycrystalline Si, two of them of one guest (51% of their size, with 4 of ours too low). A dopant's measured one includes the cost of forming the defect that carries it, which a migration barrier doesn't. Counted instead from the dopant on its site, as we did only afterwards, As's two values are 30 and 33% too low.", "clean_boundary": {"method": "r²SCAN", "crystal": "diamond", "sigma": 9, "disorientation_deg": 38.94, "energy_J_m2": 0.45, "excess_volume_A": 0.36, "work_of_separation_J_m2": 2.78, "roomiest_hole_radius_A": 2.93, "roomiest_hole_radius_in_the_bulk_A": 2.36, "repeat_in_coincidence_cells": 2, "found_by": "A search of 5,952 trials on interatomic potentials, ranked by the learned PET-MAD, varied the grains' slide, the boundary's number of atoms and its repeat, at the crystal's composition. r²SCAN relaxed the lowest candidates, and this is the lowest of those that ended soundly, or the simplest that ties with it."}, "gap_of_the_perfect_crystal_eV": {"r²SCAN": 0.77, "HSE06": 1.13, "DD-PBE0": 0.99, "PBEsol": 0.47}, "in_the_perfect_crystal": [{"defect": "As in place of Si, with one Si vacancy", "searched": {"PET-MAD": {"starts": 13, "forms": 4, "paths": 10}, "r²SCAN": {"forms": 3, "paths": 3, "further_tops_looked_at": 8}}, "forms": [{"form": "A", "As": {"neighbours_A": {"Si": [2.4, 2.4, 2.41]}, "next_atom_beyond_those_A": 3.55, "Voronoi_volume_A3": 24.2, "from_the_nearest_Si_site_A": 0.16, "Bader_charge_e": -0.92, "moment_muB": 0.02}, "emptiest_Si_site_before_it_was_emptied": {"neighbours_A": {"Si": [2.36, 2.36, 2.36, 2.36]}, "next_atom_beyond_those_A": 3.85, "Voronoi_volume_A3": 20.2}, "nearest_atom_to_that_site_now_A": 2.03, "As_to_that_A": 2.2, "levels": {"r²SCAN": {"highest_filled": {"eV": 0.03, "share_near_the_defect": 0.31}, "lowest_empty": {"eV": 0.67, "share_near_the_defect": 0.38}, "cell_moment_muB": 1.0}, "HSE06": {"highest_filled": {"eV": 0.08, "share_near_the_defect": 0.34}, "lowest_empty": {"eV": 1.01, "share_near_the_defect": 0.39}, "cell_moment_muB": 1.0}}, "over_the_lowest_form_eV": {"r²SCAN": 0.0}}, {"form": "B", "As": {"neighbours_A": {"Si": [2.4, 2.41, 2.42, 2.42]}, "next_atom_beyond_those_A": 3.72, "Voronoi_volume_A3": 21.1, "from_the_nearest_Si_site_A": 0.06, "Bader_charge_e": -1.19, "moment_muB": 0.0}, "emptiest_Si_site_before_it_was_emptied": {"neighbours_A": {"Si": [2.36, 2.36, 2.36, 2.36]}, "next_atom_beyond_those_A": 3.85, "Voronoi_volume_A3": 20.2}, "nearest_atom_to_that_site_now_A": 1.93, "As_to_that_A": 3.87, "levels": {"r²SCAN": {"highest_filled": {"eV": 0.18, "share_near_the_defect": 0.41}, "lowest_empty": {"eV": 0.69, "share_near_the_defect": 0.36}, "cell_moment_muB": 1.0}}, "over_the_lowest_form_eV": {"r²SCAN": 1.01}}, {"form": "C", "As": {"neighbours_A": {"Si": [2.42, 2.42, 2.43, 2.43]}, "next_atom_beyond_those_A": 3.84, "Voronoi_volume_A3": 21.4, "from_the_nearest_Si_site_A": 0.02, "Bader_charge_e": -1.21, "moment_muB": 0.0}, "emptiest_Si_site_before_it_was_emptied": {"neighbours_A": {"Si": [2.36, 2.36, 2.36, 2.36]}, "next_atom_beyond_those_A": 3.85, "Voronoi_volume_A3": 20.2}, "nearest_atom_to_that_site_now_A": 2.11, "As_to_that_A": 4.5, "levels": {"r²SCAN": {"highest_filled": {"eV": 0.19, "share_near_the_defect": 0.37}, "lowest_empty": {"eV": 0.77, "share_near_the_defect": 0.38}, "cell_moment_muB": 3.0}}, "over_the_lowest_form_eV": {"r²SCAN": 1.04}}], "main_hops": [{"hop": 1, "between_forms": ["A", "A"], "atoms_that_move_A": [["As", 2.04]], "As_at_the_top": {"neighbours_A": {"Si": [2.78, 2.79, 2.83, 2.83, 2.86, 2.86]}, "next_atom_beyond_those_A": 3.99, "Voronoi_volume_A3": 22.7, "Bader_charge_e": -0.28, "moment_muB": -0.02}, "levels": {"r²SCAN": {"highest_filled": {"eV": 0.05, "share_near_the_defect": 0.31}, "lowest_empty": {"share_near_the_defect": 0.45}, "cell_moment_muB": -1.0}}, "top_over_its_two_ends_eV": {"r²SCAN": [1.08, 1.08]}, "top_over_the_lowest_form_eV": {"r²SCAN": 1.08}}, {"hop": 2, "between_forms": ["B", "A"], "atoms_that_move_A": [["Si", 1.73]], "Si_at_the_top": {"neighbours_A": {"Si": [2.42, 2.51], "As": [2.45]}, "next_atom_beyond_those_A": 2.98, "Voronoi_volume_A3": 22.0, "Bader_charge_e": 0.27, "moment_muB": -0.0}, "levels": {"r²SCAN": {"highest_filled": {"eV": 0.42, "share_near_the_defect": 0.45}, "lowest_empty": {"eV": 0.64, "share_near_the_defect": 0.46}}, "HSE06": {"highest_filled": {"eV": 0.36, "share_near_the_defect": 0.44}, "lowest_empty": {"eV": 0.83, "share_near_the_defect": 0.49}, "cell_moment_muB": 1.0}}, "top_over_its_two_ends_eV": {"r²SCAN": [0.12, 1.13]}, "top_over_the_lowest_form_eV": {"r²SCAN": 1.13}}, {"hop": 3, "between_forms": ["B", "C"], "atoms_that_move_A": [["Si", 1.69]], "Si_at_the_top": {"neighbours_A": {"Si": [2.4, 2.45, 2.46]}, "next_atom_beyond_those_A": 3.09, "Voronoi_volume_A3": 21.7, "Bader_charge_e": 0.15, "moment_muB": -0.09}, "levels": {"r²SCAN": {"highest_filled": {"eV": 0.22, "share_near_the_defect": 0.46}, "lowest_empty": {"eV": 0.71, "share_near_the_defect": 0.48}, "cell_moment_muB": -1.0}, "HSE06": {"highest_filled": {"eV": 0.31, "share_near_the_defect": 0.49}, "lowest_empty": {"eV": 1.03, "share_near_the_defect": 0.5}, "cell_moment_muB": 1.0}}, "top_over_its_two_ends_eV": {"r²SCAN": [0.13, 0.09]}, "top_over_the_lowest_form_eV": {"r²SCAN": 1.14}}], "lowest_route_in_any_direction": {"hops_in_a_repeat": 18, "repeat_A": 3.85, "highest_hop": 3, "migration_barrier_eV": {"r²SCAN": 1.14, "HSE06": 1.17, "DD-PBE0": 1.11, "PBEsol": 0.97}}}], "at_the_boundary": [{"defect": "As in place of Si, with one Si vacancy", "searched": {"PET-MAD": {"starts": 422, "forms": 393, "paths": 382}, "r²SCAN": {"forms": 76, "paths": 45, "further_tops_looked_at": 16}}, "forms": [{"form": "A", "As": {"height_A": 0.71, "neighbours_A": {"Si": [2.41, 2.42, 2.43]}, "next_atom_beyond_those_A": 3.73, "Voronoi_volume_A3": 26.4, "from_the_nearest_Si_site_A": 0.14, "moment_muB": 0.02}, "emptiest_Si_site_before_it_was_emptied": {"height_A": 0.76, "neighbours_A": {"Si": [2.33, 2.35, 2.35, 2.37]}, "next_atom_beyond_those_A": 3.75, "Voronoi_volume_A3": 20.9}, "nearest_atom_to_that_site_now_A": 2.02, "As_to_that_A": 2.23, "levels": {"r²SCAN": {"highest_filled": {"eV": -0.12, "share_near_the_defect": 0.37}, "lowest_empty": {"eV": 0.69, "share_near_the_defect": 0.43}, "cell_moment_muB": 1.0}, "HSE06": {"highest_filled": {"eV": -0.06, "share_near_the_defect": 0.39}, "lowest_empty": {"eV": 1.01, "share_near_the_defect": 0.44}, "cell_moment_muB": 1.0}}, "over_the_lowest_form_eV": {"r²SCAN": 0.0}}, {"form": "B", "As": {"height_A": 0.68, "neighbours_A": {"Si": [2.4, 2.42, 2.42]}, "next_atom_beyond_those_A": 3.76, "Voronoi_volume_A3": 26.8, "from_the_nearest_Si_site_A": 0.14, "moment_muB": 0.03}, "emptiest_Si_site_before_it_was_emptied": {"height_A": 0.75, "neighbours_A": {"Si": [2.34, 2.35, 2.36, 2.37]}, "next_atom_beyond_those_A": 3.75, "Voronoi_volume_A3": 21.6}, "nearest_atom_to_that_site_now_A": 2.05, "As_to_that_A": 2.25, "levels": {"r²SCAN": {"highest_filled": {"eV": -0.1, "share_near_the_defect": 0.36}, "lowest_empty": {"eV": 0.72, "share_near_the_defect": 0.43}, "cell_moment_muB": 1.0}, "HSE06": {"highest_filled": {"eV": -0.04, "share_near_the_defect": 0.39}, "lowest_empty": {"eV": 1.04, "share_near_the_defect": 0.44}, "cell_moment_muB": 1.0}}, "over_the_lowest_form_eV": {"r²SCAN": 0.02}}, {"form": "C", "As": {"height_A": 0.59, "neighbours_A": {"Si": [2.37, 2.41, 2.43]}, "next_atom_beyond_those_A": 3.3, "Voronoi_volume_A3": 24.8, "from_the_nearest_Si_site_A": 0.15, "moment_muB": 0.03}, "emptiest_Si_site_before_it_was_emptied": {"height_A": 0.75, "neighbours_A": {"Si": [2.34, 2.35, 2.36, 2.37]}, "next_atom_beyond_those_A": 3.75, "Voronoi_volume_A3": 21.6}, "nearest_atom_to_that_site_now_A": 2.06, "As_to_that_A": 2.22, "levels": {"r²SCAN": {"highest_filled": {"eV": -0.1, "share_near_the_defect": 0.37}, "lowest_empty": {"eV": 0.8, "share_near_the_defect": 0.42}, "cell_moment_muB": 1.0}}, "over_the_lowest_form_eV": {"r²SCAN": 0.05}}, {"form": "D", "As": {"height_A": 0.79, "neighbours_A": {"Si": [2.37, 2.39, 2.43]}, "next_atom_beyond_those_A": 3.67, "Voronoi_volume_A3": 27.0, "from_the_nearest_Si_site_A": 0.16, "moment_muB": 0.02}, "emptiest_Si_site_before_it_was_emptied": {"height_A": 0.72, "neighbours_A": {"Si": [2.37, 2.37, 2.38, 2.38]}, "next_atom_beyond_those_A": 3.84, "Voronoi_volume_A3": 21.3}, "nearest_atom_to_that_site_now_A": 2.11, "As_to_that_A": 2.24, "levels": {"r²SCAN": {"highest_filled": {"eV": -0.16, "share_near_the_defect": 0.35}, "lowest_empty": {"eV": 0.68, "share_near_the_defect": 0.38}, "cell_moment_muB": 1.0}}, "over_the_lowest_form_eV": {"r²SCAN": 0.66}}, {"form": "E", "As": {"height_A": 0.01, "neighbours_A": {"Si": [2.39, 2.44, 2.46]}, "next_atom_beyond_those_A": 3.55, "Voronoi_volume_A3": 26.5, "from_the_nearest_Si_site_A": 0.13, "moment_muB": -0.01}, "emptiest_Si_site_before_it_was_emptied": {"height_A": 0.62, "neighbours_A": {"Si": [2.35, 2.35, 2.36, 2.38]}, "next_atom_beyond_those_A": 3.75, "Voronoi_volume_A3": 20.7}, "nearest_atom_to_that_site_now_A": 1.98, "As_to_that_A": 2.27, "levels": {"r²SCAN": {"highest_filled": {"eV": -0.0, "share_near_the_defect": 0.36}, "lowest_empty": {"eV": 0.74, "share_near_the_defect": 0.37}, "cell_moment_muB": -1.0}}, "over_the_lowest_form_eV": {"r²SCAN": 0.75}}, {"form": "F", "As": {"height_A": 0.62, "neighbours_A": {"Si": [2.39, 2.39, 2.4]}, "next_atom_beyond_those_A": 3.63, "Voronoi_volume_A3": 25.8, "from_the_nearest_Si_site_A": 0.15, "moment_muB": 0.02}, "emptiest_Si_site_before_it_was_emptied": {"height_A": 0.09, "neighbours_A": {"Si": [2.37, 2.38, 2.4, 2.43]}, "next_atom_beyond_those_A": 3.74, "Voronoi_volume_A3": 22.3}, "nearest_atom_to_that_site_now_A": 2.14, "As_to_that_A": 2.24, "levels": {"r²SCAN": {"highest_filled": {"eV": -0.2, "share_near_the_defect": 0.34}, "lowest_empty": {"eV": 0.51, "share_near_the_defect": 0.43}, "cell_moment_muB": 1.0}}, "over_the_lowest_form_eV": {"r²SCAN": 0.96}}, {"form": "G", "As": {"height_A": 0.07, "neighbours_A": {"Si": [2.42, 2.43, 2.44, 2.46]}, "next_atom_beyond_those_A": 3.56, "Voronoi_volume_A3": 22.2, "from_the_nearest_Si_site_A": 0.07, "moment_muB": 0.0}, "emptiest_Si_site_before_it_was_emptied": {"height_A": 3.02, "neighbours_A": {"Si": [2.37, 2.38, 2.39, 2.47]}, "next_atom_beyond_those_A": 3.58, "Voronoi_volume_A3": 22.3}, "nearest_atom_to_that_site_now_A": 2.05, "As_to_that_A": 3.99, "levels": {"r²SCAN": {"highest_filled": {"eV": -0.01, "share_near_the_defect": 0.48}, "lowest_empty": {"eV": 0.67, "share_near_the_defect": 0.36}, "cell_moment_muB": 1.0}}, "over_the_lowest_form_eV": {"r²SCAN": 1.44}}, {"form": "H", "As": {"height_A": 0.02, "neighbours_A": {"Si": [2.41, 2.44, 2.46, 2.46]}, "next_atom_beyond_those_A": 3.52, "Voronoi_volume_A3": 22.5, "from_the_nearest_Si_site_A": 0.08, "moment_muB": -0.0}, "emptiest_Si_site_before_it_was_emptied": {"height_A": 4.85, "neighbours_A": {"Si": [2.34, 2.36, 2.37, 2.39]}, "next_atom_beyond_those_A": 3.73, "Voronoi_volume_A3": 21.2}, "nearest_atom_to_that_site_now_A": 1.93, "As_to_that_A": 4.97, "levels": {"r²SCAN": {"highest_filled": {"eV": 0.48, "share_near_the_defect": 0.49}, "lowest_empty": {"eV": 0.8, "share_near_the_defect": 0.37}}}, "over_the_lowest_form_eV": {"r²SCAN": 1.81}}], "main_hops": [{"hop": 1, "between_forms": ["one that isn't listed", "one that isn't listed"], "atoms_that_move_A": [["As", 2.08]], "As_at_the_top": {"height_A": 0.66, "neighbours_A": {"Si": [2.54, 2.57, 2.82, 2.87, 2.89]}, "next_atom_beyond_those_A": 3.37, "Voronoi_volume_A3": 22.9, "moment_muB": -0.03}, "levels": {"r²SCAN": {"highest_filled": {"eV": -0.14, "share_near_the_defect": 0.35}, "lowest_empty": {"eV": 0.43, "share_near_the_defect": 0.45}, "cell_moment_muB": -1.0}}, "top_over_the_lowest_form_eV": {"r²SCAN": 1.78}}, {"hop": 2, "between_forms": ["one that isn't listed", "C"], "atoms_that_move_A": [["As", 2.13]], "As_at_the_top": {"height_A": 0.64, "neighbours_A": {"Si": [2.55, 2.58, 2.85, 2.87, 2.92]}, "next_atom_beyond_those_A": 3.32, "Voronoi_volume_A3": 23.7, "moment_muB": -0.03}, "levels": {"r²SCAN": {"highest_filled": {"eV": -0.15, "share_near_the_defect": 0.35}, "lowest_empty": {"share_near_the_defect": 0.44}, "cell_moment_muB": -1.0}}, "top_over_the_lowest_form_eV": {"r²SCAN": 1.84}}, {"hop": 3, "between_forms": ["B", "D"], "atoms_that_move_A": [["As", 2.11]], "As_at_the_top": {"height_A": 0.71, "neighbours_A": {"Si": [2.54, 2.82, 2.84, 2.9, 2.91]}, "next_atom_beyond_those_A": 3.37, "Voronoi_volume_A3": 25.6, "moment_muB": 0.03}, "levels": {"r²SCAN": {"highest_filled": {"eV": -0.2, "share_near_the_defect": 0.3}, "lowest_empty": {"eV": 0.43, "share_near_the_defect": 0.45}, "cell_moment_muB": 1.0}}, "top_over_its_two_ends_eV": {"r²SCAN": [1.84, 1.2]}, "top_over_the_lowest_form_eV": {"r²SCAN": 1.87}}, {"hop": 4, "between_forms": ["A", "one that isn't listed"], "atoms_that_move_A": [["As", 2.1]], "As_at_the_top": {"height_A": 0.7, "neighbours_A": {"Si": [2.53, 2.79, 2.82, 2.85, 2.93]}, "next_atom_beyond_those_A": 3.42, "Voronoi_volume_A3": 24.8, "moment_muB": -0.0}, "levels": {"r²SCAN": {"highest_filled": {"eV": 0.12, "share_near_the_defect": 0.47}, "lowest_empty": {"eV": 0.46, "share_near_the_defect": 0.45}}, "HSE06": {"highest_filled": {"eV": -0.15, "share_near_the_defect": 0.34}, "lowest_empty": {"share_near_the_defect": 0.47}, "cell_moment_muB": 1.0}}}, {"hop": 5, "between_forms": ["one that isn't listed", "one that isn't listed"], "atoms_that_move_A": [["Si", 2.17], ["Si", 2.16], ["Si", 2.13]], "Si_at_the_top": {"neighbours_A": {"Si": [2.37, 2.4, 2.49, 2.67]}, "next_atom_beyond_those_A": 3.57, "Voronoi_volume_A3": 22.7, "moment_muB": -0.09}, "levels": {"r²SCAN": {"highest_filled": {"eV": -0.13, "share_near_the_defect": 0.47}, "lowest_empty": {"eV": 0.18, "share_near_the_defect": 0.52}, "cell_moment_muB": -1.0}}, "top_over_the_lowest_form_eV": {"r²SCAN": 2.32}}, {"hop": 6, "between_forms": ["E", "F"], "atoms_that_move_A": [["As", 2.13]], "As_at_the_top": {"height_A": 0.35, "neighbours_A": {"Si": [2.79, 2.8, 2.84, 2.86, 2.94, 2.99]}, "next_atom_beyond_those_A": 3.73, "Voronoi_volume_A3": 24.8, "moment_muB": -0.0}, "levels": {"r²SCAN": {"highest_filled": {"eV": -0.07, "share_near_the_defect": 0.4}, "lowest_empty": {"eV": 0.28, "share_near_the_defect": 0.48}, "cell_moment_muB": 1.0}, "HSE06": {"highest_filled": {"eV": 0.03, "share_near_the_defect": 0.44}, "lowest_empty": {"eV": 0.55, "share_near_the_defect": 0.51}, "cell_moment_muB": 1.0}}, "top_over_its_two_ends_eV": {"r²SCAN": [1.58, 1.37]}, "top_over_the_lowest_form_eV": {"r²SCAN": 2.33}}, {"hop": 7, "between_forms": ["G", "H"], "atoms_that_move_A": [["Si", 1.97]], "Si_at_the_top": {"height_A": 4.19, "neighbours_A": {"Si": [2.43, 2.61, 2.66, 2.92, 2.96]}, "next_atom_beyond_those_A": 3.21, "Voronoi_volume_A3": 22.7, "moment_muB": -0.01}, "levels": {"r²SCAN": {"highest_filled": {"eV": -0.08, "share_near_the_defect": 0.45}, "lowest_empty": {"eV": 0.21, "share_near_the_defect": 0.49}, "cell_moment_muB": -1.0}, "HSE06": {"highest_filled": {"eV": -0.01, "share_near_the_defect": 0.52}, "lowest_empty": {"eV": 0.49, "share_near_the_defect": 0.52}, "cell_moment_muB": 1.0}}, "top_over_its_two_ends_eV": {"r²SCAN": [0.92, 0.55]}}], "lowest_route_along_[1-10]": {"hops_in_a_repeat": 26, "repeat_A": {"[1-10]": 7.7, "[22-1]": 0.0}, "highest_hop": 4}, "lowest_route_along_[22-1]": {"hops_in_a_repeat": 40, "repeat_A": {"[1-10]": 3.85, "[22-1]": 16.33}, "highest_hop": 7}}], "result": {"in the perfect crystal": {"migration_barrier_eV": {"r²SCAN": 1.14, "HSE06": 1.17, "DD-PBE0": 1.11, "PBEsol": 0.97}}, "easiest_top_over_the_lowest_state_in_the_perfect_crystal_eV": {"r²SCAN": 1.05, "HSE06": 0.95, "DD-PBE0": 0.78, "PBEsol": 0.63}, "with_the_segregation_energy_counted": {"about": "That difference plus the segregation energy is the change in the activation energy of the flux that this defect carries, while it's dilute and in equilibrium with the perfect crystal. A strongly bound one soon fills its sites, and then gains less. Another defect may carry more.", "easiest_direction_less_the_perfect_crystal_eV": {"r²SCAN": -0.09, "HSE06": -0.22, "DD-PBE0": -0.33, "PBEsol": -0.34}, "agreement": "The methods agree on the sign. In r²SCAN, HSE06, DD-PBE0 and PBEsol that flux has a lower activation energy along the boundary. They span 0.25 eV, or 74% of the largest."}, "log10_rates": {"about": "The common logarithm of (kT/h) exp(−E/kT), per second, with that migration barrier as E. The prefactor is assumed, and entropies and correlation are left out, so it may be off by a few powers of ten. It's for a defect that is already there.", "at_400_C": {"easiest direction": {"r²SCAN": -1.3, "HSE06": -1.1, "DD-PBE0": 0.9, "PBEsol": 2.8, "spread": 4.1}, "perfect crystal": {"r²SCAN": 4.6, "HSE06": 4.4, "DD-PBE0": 4.8, "PBEsol": 5.9, "spread": 1.5}}, "at_1000_C": {"easiest direction": {"r²SCAN": 5.8, "HSE06": 5.9, "DD-PBE0": 6.9, "PBEsol": 8.0, "spread": 2.2}, "perfect crystal": {"r²SCAN": 8.9, "HSE06": 8.8, "DD-PBE0": 9.0, "PBEsol": 9.6, "spread": 0.8}}}}, "structures": {"of": "As in place of Si, with one Si vacancy, at the boundary, relaxed in r²SCAN", "cell_A": [[15.3986, 0.0, 0.0], [-3.8497, 16.3327, 0.0], [0.0, 0.0, 31.509]], "boundary_at_z_A": 15.75, "symbols": "Si Si Si Si Si Si Si Si Si Si Si Si Si Si Si Si Si Si Si Si Si Si Si Si Si Si Si Si Si Si Si Si Si Si Si Si Si Si Si Si Si Si Si Si Si Si Si Si Si Si Si Si Si Si Si Si Si Si Si Si Si Si Si Si Si Si Si Si Si Si Si Si Si Si Si Si Si Si Si Si Si Si Si Si Si Si Si Si Si Si Si Si Si Si Si Si Si Si Si Si Si Si Si Si Si Si Si Si Si Si Si Si Si Si Si Si Si Si Si Si Si Si Si Si Si Si Si Si Si Si Si Si Si Si Si Si Si Si Si Si Si Si Si Si Si Si Si Si Si Si Si Si Si Si Si Si Si Si Si Si Si Si Si Si Si Si Si Si Si Si Si Si Si Si Si Si Si Si Si Si Si Si Si Si Si Si Si Si Si Si Si Si Si Si Si Si Si Si Si Si Si Si Si Si Si Si Si Si Si Si Si Si Si Si Si Si Si Si Si Si Si Si Si Si Si Si Si Si Si Si Si Si Si Si Si Si Si Si Si Si Si Si Si Si Si Si Si Si Si Si Si Si Si Si Si Si Si Si Si Si Si Si Si Si Si Si Si Si Si Si Si Si Si Si Si Si Si Si Si Si Si Si Si Si Si Si Si Si Si Si Si Si Si Si Si Si Si Si Si Si Si Si Si Si Si Si Si Si Si Si Si Si Si Si Si Si Si Si Si Si Si Si Si Si Si Si Si Si Si Si Si Si Si Si Si Si Si Si Si Si Si Si Si Si Si Si Si Si Si Si Si Si Si Si Si Si Si Si Si Si Si Si Si Si Si Si Si Si Si Si Si Si Si Si Si Si Si Si Si Si Si Si As", "lowest_form_A": [[3.85, 13.32, 0.49], [5.77, 9.19, 0.57], [1.87, 0.39, 0.6], [7.72, 13.39, 0.62], [9.62, 9.08, 0.72], [7.7, 3.83, 0.72], [3.85, 3.81, 0.73], [5.84, 0.43, 0.75], [3.9, 7.77, 0.75], [7.65, 7.78, 0.76], [5.75, 12.93, 1.84], [9.66, 12.9, 1.84], [5.78, 5.6, 29.63], [1.91, 5.6, 29.64], [3.81, 11.79, 30.14], [5.81, 10.52, 30.17], [9.56, 10.42, 30.26], [7.72, 11.92, 30.29], [3.84, 5.83, 30.94], [7.69, 5.84, 30.95], [3.8, 15.6, 31.25], [7.76, 15.66, 31.42], [1.91, 2.66, 31.47], [5.79, 2.66, 31.49], [11.55, 13.32, 0.49], [13.47, 9.19, 0.57], [9.57, 0.39, 0.6], [15.42, 13.39, 0.62], [17.32, 9.08, 0.72], [15.4, 3.83, 0.72], [11.55, 3.81, 0.73], [13.54, 0.43, 0.75], [11.6, 7.77, 0.75], [15.35, 7.78, 0.76], [13.45, 12.93, 1.84], [17.36, 12.9, 1.84], [13.48, 5.6, 29.63], [9.61, 5.6, 29.64], [11.51, 11.79, 30.14], [13.51, 10.52, 30.17], [17.26, 10.42, 30.26], [15.42, 11.92, 30.29], [11.54, 5.83, 30.94], [15.39, 5.84, 30.95], [11.5, 15.6, 31.25], [15.46, 15.66, 31.42], [9.61, 2.66, 31.47], [13.49, 2.66, 31.49], [5.78, 10.66, 2.48], [9.64, 10.63, 2.54], [4.56, 6.74, 2.75], [7.0, 6.75, 2.76], [1.27, 0.19, 2.96], [7.66, 4.5, 2.98], [3.92, 4.48, 3.0], [6.5, 0.19, 3.02], [9.73, 14.32, 3.72], [5.72, 14.34, 3.73], [7.69, 10.3, 3.81], [3.88, 10.28, 3.83], [1.92, 3.99, 4.21], [5.82, 3.84, 4.27], [7.65, 8.08, 4.55], [3.93, 8.06, 4.56], [1.9, 1.65, 4.78], [5.86, 1.58, 4.86], [7.73, 13.98, 4.96], [3.87, 13.85, 5.1], [7.72, 11.72, 5.67], [1.94, 7.54, 5.68], [3.88, 11.62, 5.76], [5.8, 7.59, 5.87], [3.86, 1.16, 6.07], [1.92, 5.24, 6.22], [5.82, 5.24, 6.22], [7.75, 1.2, 6.23], [7.73, 15.29, 6.91], [3.87, 15.28, 6.97], [9.62, 11.2, 6.99], [5.82, 11.21, 7.0], [3.87, 4.79, 7.44], [7.71, 4.81, 7.56], [9.62, 8.92, 7.6], [5.81, 8.97, 7.72], [3.88, 2.51, 8.04], [7.73, 2.54, 8.16], [5.82, 14.8, 8.21], [9.63, 14.84, 8.28], [3.86, 8.5, 8.9], [7.72, 8.47, 8.94], [9.62, 12.56, 8.93], [5.82, 12.56, 8.94], [3.89, 6.18, 9.32], [1.99, 2.06, 9.39], [5.78, 2.07, 9.41], [7.7, 6.2, 9.51], [5.82, 16.16, 10.12], [3.87, 12.15, 10.22], [9.63, 16.2, 10.25], [7.72, 12.07, 10.28], [2.02, 5.78, 10.66], [5.72, 5.69, 10.72], [3.86, 9.87, 10.82], [7.71, 9.75, 10.9], [2.0, 3.53, 11.23], [5.77, 3.4, 11.35], [3.93, 15.76, 11.49], [7.66, 15.74, 11.53], [5.72, 9.29, 12.13], [9.7, 9.29, 12.07], [3.88, 13.5, 12.18], [7.7, 13.47, 12.19], [7.81, 3.08, 12.52], [5.08, 7.04, 12.55], [2.63, 7.04, 12.58], [3.81, 3.02, 12.63], [0.72, 0.89, 13.24], [3.19, 0.84, 13.34], [9.66, 13.03, 13.42], [5.77, 12.98, 13.48], [5.74, 10.66, 14.04], [9.68, 10.73, 13.88], [7.72, 4.54, 14.4], [5.71, 5.82, 14.46], [1.94, 5.86, 14.53], [3.82, 4.4, 14.57], [7.76, 10.51, 15.19], [3.98, 10.47, 15.65], [7.76, 0.72, 15.5], [3.78, 0.66, 15.68], [9.65, 13.66, 15.72], [5.8, 13.72, 15.74], [7.7, 3.01, 16.25], [5.86, 7.11, 16.38], [9.68, 15.93, 16.35], [3.83, 2.92, 16.39], [3.88, 12.66, 16.55], [7.72, 12.53, 16.49], [5.73, 15.93, 16.51], [7.71, 8.55, 16.47], [4.55, 9.7, 18.04], [5.8, 3.38, 17.59], [1.86, 3.41, 17.59], [5.78, 5.64, 18.23], [1.87, 5.67, 18.24], [7.0, 9.63, 18.41], [10.28, 16.13, 18.71], [3.92, 11.89, 18.75], [7.65, 11.87, 18.76], [5.06, 16.15, 18.78], [1.81, 1.99, 19.47], [5.83, 1.98, 19.48], [3.83, 6.04, 19.49], [7.66, 6.06, 19.57], [9.64, 12.34, 19.96], [5.76, 12.5, 20.03], [3.86, 8.33, 19.95], [7.6, 8.3, 20.23], [9.66, 14.66, 20.52], [5.7, 14.77, 20.62], [3.82, 2.35, 20.69], [7.68, 2.48, 20.84], [3.82, 4.63, 21.38], [9.6, 8.8, 21.38], [7.68, 4.71, 21.5], [5.66, 8.77, 21.43], [7.7, 15.16, 21.82], [9.63, 11.07, 21.96], [5.73, 11.08, 21.94], [3.8, 15.12, 21.97], [3.82, 1.04, 22.65], [7.68, 1.05, 22.71], [1.94, 5.12, 22.72], [5.71, 5.12, 22.72], [7.68, 11.52, 23.16], [3.83, 11.51, 23.29], [1.94, 7.42, 23.26], [5.69, 7.39, 23.32], [7.67, 13.8, 23.78], [3.82, 13.78, 23.9], [5.73, 1.52, 23.94], [1.92, 1.47, 24.02], [7.65, 7.83, 24.54], [3.81, 7.86, 24.62], [1.93, 3.76, 24.66], [5.72, 3.77, 24.66], [7.66, 10.14, 25.04], [9.57, 14.23, 25.13], [5.78, 14.24, 25.14], [3.84, 10.12, 25.24], [5.73, 0.16, 25.85], [7.68, 4.16, 25.93], [1.92, 0.1, 25.98], [3.83, 4.25, 26.0], [9.52, 10.53, 26.39], [5.83, 10.63, 26.44], [7.67, 6.46, 26.47], [3.82, 6.58, 26.58], [9.55, 12.77, 26.97], [5.78, 12.91, 27.09], [7.62, 0.54, 27.21], [3.88, 0.56, 27.26], [5.81, 7.04, 27.78], [1.86, 7.03, 27.81], [7.68, 2.8, 27.89], [3.84, 2.82, 27.91], [3.74, 13.24, 28.27], [6.45, 9.27, 28.28], [8.91, 9.26, 28.3], [7.74, 13.29, 28.37], [10.84, 15.41, 28.99], [8.36, 15.47, 29.08], [1.91, 3.29, 29.17], [5.77, 3.29, 29.18], [13.48, 10.66, 2.48], [17.34, 10.63, 2.53], [12.26, 6.74, 2.76], [14.7, 6.75, 2.76], [8.97, 0.19, 2.96], [15.36, 4.5, 2.98], [11.62, 4.48, 3.0], [14.2, 0.18, 3.02], [17.43, 14.32, 3.72], [13.42, 14.34, 3.73], [15.39, 10.3, 3.81], [11.58, 10.28, 3.83], [9.62, 3.99, 4.21], [13.52, 3.84, 4.27], [15.35, 8.08, 4.54], [11.63, 8.06, 4.57], [9.59, 1.66, 4.77], [13.56, 1.57, 4.86], [15.43, 13.98, 4.96], [11.57, 13.85, 5.1], [15.42, 11.72, 5.67], [9.63, 7.54, 5.68], [11.58, 11.62, 5.76], [13.51, 7.59, 5.88], [11.56, 1.16, 6.07], [9.61, 5.25, 6.22], [13.52, 5.24, 6.22], [15.45, 1.2, 6.23], [15.43, 15.29, 6.91], [11.57, 15.27, 6.97], [17.32, 11.2, 7.0], [13.53, 11.21, 7.01], [11.57, 4.78, 7.43], [15.42, 4.81, 7.57], [17.33, 8.92, 7.6], [13.53, 8.97, 7.72], [11.57, 2.51, 8.04], [15.43, 2.53, 8.17], [13.53, 14.8, 8.21], [17.33, 14.84, 8.29], [11.56, 8.5, 8.87], [15.46, 8.47, 8.95], [17.33, 12.56, 8.94], [13.53, 12.56, 8.94], [11.59, 6.17, 9.31], [9.68, 2.07, 9.39], [13.47, 2.06, 9.4], [15.41, 6.2, 9.51], [13.54, 16.15, 10.12], [11.57, 12.16, 10.2], [17.34, 16.21, 10.25], [15.43, 12.06, 10.28], [9.72, 5.78, 10.65], [13.42, 5.68, 10.7], [11.56, 9.87, 10.78], [15.47, 9.75, 10.92], [9.7, 3.54, 11.22], [13.47, 3.4, 11.34], [11.64, 15.77, 11.47], [15.4, 15.73, 11.55], [13.45, 9.28, 12.06], [17.43, 9.29, 12.18], [11.59, 13.52, 12.16], [15.46, 13.45, 12.21], [15.5, 3.06, 12.51], [12.79, 7.04, 12.53], [10.34, 7.06, 12.55], [11.51, 3.02, 12.61], [8.42, 0.9, 13.24], [10.88, 0.85, 13.33], [17.4, 12.94, 13.5], [13.5, 13.01, 13.44], [13.51, 10.7, 13.89], [17.48, 10.61, 14.12], [15.41, 4.5, 14.38], [13.42, 5.78, 14.41], [9.68, 5.89, 14.51], [11.52, 4.4, 14.54], [15.43, 10.46, 15.23], [11.59, 10.48, 15.2], [15.45, 0.7, 15.5], [11.5, 0.68, 15.67], [17.33, 13.69, 15.74], [13.48, 13.65, 15.75], [15.38, 2.98, 16.24], [13.46, 7.1, 16.32], [17.37, 15.96, 16.36], [11.53, 2.94, 16.38], [11.56, 12.49, 16.48], [9.65, 7.22, 16.47], [15.41, 12.5, 16.5], [13.41, 15.89, 16.51], [15.34, 8.49, 16.51], [11.62, 8.54, 16.51], [13.49, 3.39, 17.6], [9.58, 3.43, 17.6], [13.46, 5.65, 18.23], [9.6, 5.69, 18.28], [14.7, 9.57, 18.5], [12.26, 9.57, 18.5], [17.98, 16.14, 18.71], [11.6, 11.82, 18.73], [15.35, 11.83, 18.77], [12.75, 16.13, 18.78], [9.52, 2.0, 19.47], [13.53, 1.97, 19.48], [11.55, 6.02, 19.56], [15.36, 6.04, 19.56], [17.34, 12.34, 19.96], [13.45, 12.47, 20.02], [11.59, 8.24, 20.28], [15.31, 8.26, 20.3], [17.36, 14.67, 20.52], [13.39, 14.74, 20.61], [11.52, 2.34, 20.71], [15.38, 2.47, 20.84], [11.53, 4.6, 21.42], [17.36, 8.8, 21.31], [15.38, 4.7, 21.49], [13.44, 8.73, 21.6], [15.39, 15.16, 21.81], [17.34, 11.06, 21.94], [13.43, 11.07, 21.96], [11.5, 15.11, 21.97], [11.52, 1.03, 22.66], [15.38, 1.04, 22.71], [9.63, 5.12, 22.73], [13.43, 5.11, 22.74], [15.39, 11.53, 23.16], [11.53, 11.5, 23.3], [9.61, 7.41, 23.3], [13.43, 7.34, 23.44], [15.38, 13.8, 23.78], [11.52, 13.77, 23.9], [13.43, 1.51, 23.95], [9.62, 1.47, 24.03], [15.41, 7.83, 24.57], [11.5, 7.85, 24.64], [9.63, 3.76, 24.67], [13.43, 3.76, 24.68], [15.36, 10.14, 25.05], [17.27, 14.24, 25.12], [13.48, 14.24, 25.14], [11.54, 10.11, 25.25], [13.43, 0.14, 25.85], [15.39, 4.16, 25.94], [9.62, 0.1, 25.98], [11.53, 4.24, 26.01], [17.23, 10.54, 26.39], [13.53, 10.62, 26.44], [15.41, 6.45, 26.49], [11.51, 6.58, 26.59], [17.25, 12.78, 26.97], [13.48, 12.91, 27.08], [15.32, 0.54, 27.22], [11.58, 0.55, 27.26], [13.51, 7.03, 27.78], [9.54, 7.02, 27.8], [15.38, 2.79, 27.9], [11.54, 2.81, 27.91], [11.44, 13.24, 28.26], [14.16, 9.27, 28.28], [16.62, 9.26, 28.3], [15.44, 13.29, 28.37], [18.53, 15.42, 28.99], [16.06, 15.47, 29.08], [9.61, 3.29, 29.17], [13.47, 3.29, 29.18], [2.06, 7.3, 16.46]], "top_of_the_easiest_route_A": [[3.85, 13.32, 0.49], [5.77, 9.19, 0.57], [1.87, 0.39, 0.6], [7.72, 13.39, 0.62], [9.62, 9.08, 0.72], [7.7, 3.83, 0.72], [3.85, 3.81, 0.73], [5.84, 0.43, 0.75], [3.9, 7.77, 0.75], [7.65, 7.78, 0.76], [5.75, 12.93, 1.84], [9.66, 12.9, 1.84], [5.78, 5.6, 29.63], [1.91, 5.6, 29.64], [3.81, 11.79, 30.14], [5.81, 10.52, 30.17], [9.56, 10.42, 30.26], [7.72, 11.92, 30.29], [3.84, 5.83, 30.94], [7.69, 5.84, 30.95], [3.8, 15.6, 31.25], [7.76, 15.66, 31.42], [1.91, 2.66, 31.47], [5.79, 2.66, 31.49], [11.55, 13.32, 0.49], [13.47, 9.19, 0.57], [9.57, 0.39, 0.6], [15.42, 13.39, 0.62], [17.32, 9.08, 0.72], [15.4, 3.83, 0.72], [11.55, 3.81, 0.73], [13.54, 0.43, 0.75], [11.6, 7.77, 0.75], [15.35, 7.78, 0.76], [13.45, 12.93, 1.84], [17.36, 12.9, 1.84], [13.48, 5.6, 29.63], [9.61, 5.6, 29.64], [11.51, 11.79, 30.14], [13.51, 10.52, 30.17], [17.26, 10.42, 30.26], [15.42, 11.92, 30.29], [11.54, 5.83, 30.94], [15.39, 5.84, 30.95], [11.5, 15.6, 31.25], [15.46, 15.66, 31.42], [9.61, 2.66, 31.47], [13.49, 2.66, 31.49], [5.78, 10.66, 2.48], [9.64, 10.63, 2.53], [4.56, 6.74, 2.75], [7.0, 6.75, 2.75], [1.27, 0.19, 2.96], [7.66, 4.5, 2.98], [3.92, 4.48, 3.0], [6.5, 0.19, 3.02], [9.73, 14.32, 3.72], [5.72, 14.34, 3.73], [7.69, 10.3, 3.81], [3.88, 10.28, 3.82], [1.92, 3.99, 4.21], [5.81, 3.85, 4.27], [7.65, 8.08, 4.54], [3.93, 8.06, 4.55], [1.9, 1.66, 4.78], [5.86, 1.58, 4.86], [7.73, 13.98, 4.96], [3.87, 13.85, 5.09], [7.71, 11.72, 5.67], [1.93, 7.53, 5.68], [3.87, 11.62, 5.75], [5.8, 7.59, 5.87], [3.86, 1.16, 6.07], [1.92, 5.24, 6.22], [5.82, 5.24, 6.22], [7.75, 1.2, 6.22], [7.73, 15.29, 6.91], [3.87, 15.28, 6.97], [9.61, 11.2, 6.99], [5.82, 11.21, 7.0], [3.87, 4.79, 7.44], [7.72, 4.81, 7.56], [9.62, 8.92, 7.6], [5.81, 8.97, 7.71], [3.88, 2.51, 8.04], [7.74, 2.54, 8.16], [5.82, 14.8, 8.21], [9.63, 14.85, 8.28], [3.86, 8.5, 8.89], [7.73, 8.47, 8.92], [9.61, 12.56, 8.93], [5.81, 12.56, 8.94], [3.88, 6.18, 9.33], [1.99, 2.07, 9.39], [5.78, 2.07, 9.4], [7.7, 6.2, 9.51], [5.82, 16.16, 10.11], [3.86, 12.15, 10.21], [9.63, 16.21, 10.25], [7.71, 12.07, 10.27], [2.02, 5.78, 10.69], [5.72, 5.68, 10.71], [3.85, 9.86, 10.81], [7.72, 9.74, 10.88], [2.01, 3.53, 11.23], [5.78, 3.4, 11.34], [3.93, 15.77, 11.48], [7.66, 15.74, 11.53], [5.73, 9.27, 12.1], [9.7, 9.28, 12.07], [3.87, 13.51, 12.17], [7.68, 13.47, 12.19], [7.81, 3.08, 12.52], [5.1, 7.02, 12.56], [2.64, 7.02, 12.63], [3.82, 3.0, 12.61], [0.72, 0.92, 13.24], [3.19, 0.83, 13.33], [9.63, 13.02, 13.42], [5.75, 12.98, 13.46], [5.71, 10.65, 13.98], [9.64, 10.71, 13.89], [7.76, 4.52, 14.4], [5.74, 5.76, 14.44], [2.11, 5.92, 14.68], [3.87, 4.36, 14.53], [7.7, 10.48, 15.19], [3.88, 10.39, 15.48], [7.76, 0.71, 15.5], [3.79, 0.64, 15.67], [9.63, 13.66, 15.72], [5.76, 13.66, 15.75], [7.72, 3.0, 16.25], [5.61, 7.08, 16.36], [9.68, 15.93, 16.35], [3.86, 2.9, 16.37], [3.85, 12.54, 16.52], [7.69, 12.51, 16.48], [5.72, 15.9, 16.51], [7.54, 8.52, 16.46], [4.5, 9.62, 18.24], [5.81, 3.36, 17.59], [1.91, 3.44, 17.58], [5.8, 5.62, 18.24], [2.02, 5.74, 18.09], [6.96, 9.59, 18.44], [10.28, 16.14, 18.71], [3.87, 11.84, 18.75], [7.62, 11.84, 18.75], [5.06, 16.13, 18.78], [1.83, 2.01, 19.46], [5.84, 1.96, 19.48], [3.87, 6.02, 19.52], [7.69, 6.04, 19.57], [9.61, 12.34, 19.96], [5.73, 12.48, 20.02], [3.88, 8.28, 20.11], [7.6, 8.27, 20.25], [9.65, 14.67, 20.52], [5.68, 14.75, 20.61], [3.82, 2.34, 20.69], [7.69, 2.47, 20.84], [3.83, 4.61, 21.4], [9.59, 8.79, 21.4], [7.68, 4.7, 21.49], [5.71, 8.75, 21.51], [7.69, 15.16, 21.82], [9.63, 11.07, 21.96], [5.72, 11.08, 21.95], [3.8, 15.12, 21.97], [3.82, 1.03, 22.65], [7.69, 1.04, 22.71], [1.94, 5.13, 22.71], [5.73, 5.11, 22.72], [7.68, 11.53, 23.17], [3.83, 11.5, 23.3], [1.93, 7.41, 23.29], [5.71, 7.36, 23.38], [7.67, 13.8, 23.78], [3.82, 13.78, 23.9], [5.73, 1.51, 23.94], [1.92, 1.48, 24.02], [7.67, 7.83, 24.57], [3.81, 7.86, 24.63], [1.93, 3.76, 24.65], [5.73, 3.76, 24.66], [7.66, 10.14, 25.05], [9.57, 14.24, 25.12], [5.78, 14.24, 25.14], [3.84, 10.12, 25.25], [5.73, 0.15, 25.85], [7.68, 4.16, 25.93], [1.92, 0.1, 25.98], [3.83, 4.25, 26.0], [9.52, 10.53, 26.39], [5.83, 10.63, 26.44], [7.68, 6.45, 26.49], [3.82, 6.58, 26.58], [9.55, 12.78, 26.97], [5.78, 12.91, 27.09], [7.62, 0.54, 27.22], [3.88, 0.56, 27.26], [5.81, 7.04, 27.79], [1.86, 7.03, 27.81], [7.68, 2.79, 27.9], [3.84, 2.82, 27.91], [3.74, 13.24, 28.27], [6.46, 9.27, 28.28], [8.91, 9.26, 28.3], [7.74, 13.29, 28.37], [10.84, 15.42, 28.99], [8.37, 15.47, 29.08], [1.91, 3.29, 29.17], [5.77, 3.29, 29.18], [13.48, 10.66, 2.48], [17.34, 10.64, 2.53], [12.26, 6.74, 2.76], [14.7, 6.75, 2.75], [8.97, 0.19, 2.96], [15.36, 4.5, 2.98], [11.62, 4.48, 3.0], [14.2, 0.19, 3.02], [17.43, 14.33, 3.72], [13.42, 14.34, 3.73], [15.39, 10.3, 3.81], [11.58, 10.28, 3.83], [9.62, 3.99, 4.21], [13.52, 3.84, 4.27], [15.35, 8.08, 4.54], [11.63, 8.06, 4.56], [9.6, 1.66, 4.77], [13.56, 1.58, 4.86], [15.43, 13.98, 4.96], [11.57, 13.85, 5.1], [15.42, 11.72, 5.67], [9.63, 7.54, 5.68], [11.57, 11.62, 5.76], [13.5, 7.59, 5.87], [11.56, 1.17, 6.08], [9.62, 5.25, 6.22], [13.52, 5.24, 6.22], [15.45, 1.2, 6.23], [15.43, 15.29, 6.91], [11.57, 15.28, 6.97], [17.32, 11.2, 6.99], [13.52, 11.21, 7.0], [11.57, 4.79, 7.43], [15.42, 4.81, 7.57], [17.33, 8.92, 7.6], [13.52, 8.97, 7.72], [11.58, 2.52, 8.05], [15.43, 2.53, 8.17], [13.52, 14.8, 8.21], [17.33, 14.84, 8.28], [11.56, 8.5, 8.87], [15.45, 8.47, 8.93], [17.32, 12.56, 8.93], [13.52, 12.56, 8.94], [11.59, 6.18, 9.31], [9.68, 2.08, 9.39], [13.48, 2.08, 9.42], [15.42, 6.2, 9.52], [13.52, 16.16, 10.12], [11.56, 12.16, 10.2], [17.34, 16.21, 10.24], [15.43, 12.06, 10.27], [9.73, 5.78, 10.65], [13.42, 5.69, 10.7], [11.56, 9.88, 10.78], [15.46, 9.74, 10.9], [9.71, 3.54, 11.23], [13.49, 3.41, 11.36], [11.62, 15.79, 11.48], [15.38, 15.74, 11.53], [13.44, 9.28, 12.05], [17.42, 9.27, 12.15], [11.56, 13.53, 12.16], [15.42, 13.47, 12.19], [15.54, 3.11, 12.56], [12.8, 7.05, 12.53], [10.34, 7.06, 12.55], [11.52, 3.02, 12.62], [8.42, 0.9, 13.24], [10.89, 0.85, 13.33], [17.37, 12.98, 13.46], [13.48, 13.02, 13.43], [13.47, 10.71, 13.88], [17.41, 10.66, 14.02], [15.51, 4.58, 14.44], [13.47, 5.8, 14.42], [9.7, 5.89, 14.51], [11.56, 4.41, 14.55], [15.4, 10.52, 15.21], [11.55, 10.48, 15.2], [15.46, 0.72, 15.5], [11.49, 0.66, 15.67], [17.34, 13.67, 15.73], [13.45, 13.66, 15.74], [15.41, 3.0, 16.25], [13.45, 7.14, 16.32], [17.39, 15.94, 16.36], [11.55, 2.93, 16.38], [11.54, 12.49, 16.48], [9.57, 7.23, 16.46], [15.39, 12.54, 16.5], [13.41, 15.9, 16.51], [15.27, 8.61, 16.54], [11.55, 8.55, 16.52], [13.51, 3.4, 17.59], [9.6, 3.42, 17.6], [13.48, 5.67, 18.21], [9.62, 5.69, 18.27], [14.64, 9.64, 18.51], [12.2, 9.59, 18.52], [17.98, 16.12, 18.71], [11.56, 11.84, 18.74], [15.32, 11.87, 18.76], [12.75, 16.14, 18.77], [9.53, 1.99, 19.47], [13.54, 1.98, 19.48], [11.57, 6.03, 19.54], [15.45, 6.09, 19.44], [17.31, 12.34, 19.97], [13.42, 12.49, 20.02], [11.58, 8.24, 20.29], [15.31, 8.27, 20.26], [17.35, 14.67, 20.53], [13.38, 14.76, 20.61], [11.52, 2.34, 20.7], [15.39, 2.49, 20.83], [11.54, 4.61, 21.4], [17.33, 8.79, 21.35], [15.41, 4.74, 21.41], [13.45, 8.73, 21.59], [15.39, 15.16, 21.82], [17.33, 11.07, 21.96], [13.43, 11.07, 21.96], [11.49, 15.13, 21.97], [11.52, 1.03, 22.66], [15.38, 1.06, 22.7], [9.64, 5.12, 22.73], [13.46, 5.12, 22.69], [15.38, 11.53, 23.17], [11.53, 11.5, 23.3], [9.61, 7.41, 23.32], [13.44, 7.35, 23.44], [15.37, 13.8, 23.78], [11.52, 13.78, 23.9], [13.43, 1.52, 23.94], [9.62, 1.47, 24.03], [15.4, 7.82, 24.59], [11.51, 7.85, 24.64], [9.63, 3.76, 24.66], [13.45, 3.77, 24.64], [15.36, 10.14, 25.05], [17.27, 14.24, 25.13], [13.48, 14.24, 25.14], [11.54, 10.12, 25.25], [13.44, 0.15, 25.85], [15.39, 4.16, 25.93], [9.62, 0.1, 25.98], [11.54, 4.25, 25.99], [17.23, 10.53, 26.4], [13.53, 10.63, 26.44], [15.4, 6.45, 26.5], [11.52, 6.58, 26.59], [17.25, 12.78, 26.97], [13.48, 12.91, 27.08], [15.32, 0.54, 27.21], [11.58, 0.56, 27.26], [13.51, 7.04, 27.78], [9.55, 7.03, 27.8], [15.38, 2.79, 27.89], [11.55, 2.82, 27.9], [11.44, 13.24, 28.26], [14.16, 9.27, 28.28], [16.62, 9.26, 28.3], [15.44, 13.29, 28.37], [18.53, 15.42, 28.99], [16.06, 15.47, 29.08], [9.61, 3.29, 29.16], [13.47, 3.29, 29.18], [3.2, 7.86, 16.46]]}, "run_times": ["search for forms and paths on the learned potential PET-MAD, 2 runs (383 atoms): 101 to 17,245 s each on 16 vCPUs (AMD EPYC, Intel Xeon).", "r²SCAN relaxations of forms, paths and saddles in the DFT code, 51 runs (383 atoms): 39 to 421 s each on one H100.", "search for forms and paths on the learned potential PET-MAD, 21 runs (215 to 383 atoms): 4 to 1,392 s each on 8 vCPUs (AMD EPYC, Intel Xeon).", "force constants on the learned potential PET-MAD, from which DFT's optimiser starts, 23 runs (383 atoms): 117 to 616 s each on 8 vCPUs (AMD EPYC, Intel Xeon).", "r²SCAN single point, with a search for lower electronic states, in the DFT code, 15 runs (383 atoms): 38 to 61 s each on one H100.", "HSE06 stresses of the perfect crystal, for its lattice, in the DFT code (2 atoms): 7 s on 16 vCPUs (AMD EPYC).", "HSE06 single point, with a search for lower electronic states, in the DFT code, 7 runs (216 to 384 atoms): 27 to 110 s each on one H100.", "r²SCAN electronic permittivity of the perfect crystal (2 atoms): 3 s on 16 vCPUs (AMD EPYC).", "DD-PBE0 stresses of the perfect crystal, for its lattice, in the DFT code (2 atoms): 12 s on 16 vCPUs (AMD EPYC).", "DD-PBE0 single point, with a search for lower electronic states, in the DFT code, 5 runs (383 atoms): 57 to 138 s each on one H100.", "PBEsol stresses of the perfect crystal, for its lattice, in the DFT code (2 atoms): 3 s on 16 vCPUs (AMD EPYC).", "PBEsol single point, with a search for lower electronic states, in the DFT code, 5 runs (383 atoms): 24 to 32 s each on one H100.", "r²SCAN single point, with a search for lower electronic states, in the DFT code (384 atoms): 387 s on 32 vCPUs (AMD EPYC 9755).", "DD-PBE0 single point, with a search for lower electronic states, in the DFT code, 5 runs (215 to 384 atoms): 28 to 39 s each on one H200.", "PBEsol single point, with a search for lower electronic states, in the DFT code, 2 runs (215 to 384 atoms): 160 to 275 s each on 16 vCPUs (AMD EPYC).", "r²SCAN band edges of the perfect crystal (2 atoms): 3 s on 16 vCPUs (AMD EPYC).", "HSE06 band edges of the perfect crystal (2 atoms): 5 s on 16 vCPUs (AMD EPYC).", "DD-PBE0 band edges of the perfect crystal (2 atoms): 5 s on 16 vCPUs (AMD EPYC).", "PBEsol band edges of the perfect crystal (2 atoms): 3 s on 16 vCPUs (AMD EPYC).", "r²SCAN relaxations of forms, paths and saddles in the DFT code, 9 runs (215 atoms): 433 to 5,968 s each on 16 vCPUs (AMD EPYC, Intel Xeon).", "r²SCAN single point, with a search for lower electronic states, in the DFT code, 6 runs (215 atoms): 22 to 43 s each on one H200.", "HSE06 single point, with a search for lower electronic states, in the DFT code, 3 runs (215 atoms): 27 to 51 s each on one H200.", "PBEsol single point, with a search for lower electronic states, in the DFT code, 3 runs (215 to 216 atoms): 182 to 634 s each on 8 vCPUs (AMD EPYC).", "PBEsol single point, with a search for lower electronic states, in the DFT code, in which at least one calculation stopped for want of memory (215 atoms): 534 s on 8 vCPUs (AMD EPYC).", "r²SCAN single point, with a search for lower electronic states, in the DFT code (216 atoms): 206 s on 16 vCPUs (AMD EPYC)."]}